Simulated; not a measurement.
{"formula": "InSbS3", "space_group": "Pnma", "property": "self-trapping of a carrier as a small polaron", "of": {"carrier": "electron"}, "method": {"name": "r²SCAN+rVV10 supercell at one k-point, searched from several distortions in PBEsol, with the carrier's self-interaction avoided by taking its energy from an orbital of the distorted, neutral cell and its forces from a run with a twentieth of it, and corrected for the cell's size", "program": "VASP 6.6.1, with our DFT code for the permittivities, and pydefect 0.10.1 for the correction", "known_error": "In 34 cases in oxides and halides, of which only three were free holes, it agreed with measurement on whether a carrier traps itself."}, "notes": ["A starting distortion around a single atom was calculated for In and Sb, and for no other element.", "Only a few of the crystal's bonds and sites were distorted, so a trap elsewhere isn't ruled out.", "The values leave out spin–orbit coupling.", "The remaining notes are on the crystal's structure and ground state.", "The gap in r²SCAN+rVV10 is typically 20 to 30% too narrow, by our tests."], "caution": "The crystal's structure or ground state is in some doubt; see the notes after the results.", "structure": {"cell": {"a": 9.325, "b": 3.824, "c": 13.277}, "sites": [["In", "4c", 0.1526, 0.25, 0.0438], ["Sb", "4c", 0.0268, 0.25, 0.6505], ["S", "4c", 0.001, 0.25, 0.8833], ["S", "4c", 0.1587, 0.25, 0.484], ["S", "4c", 0.3094, 0.25, 0.2082]], "relaxed_in": "r²SCAN+rVV10", "starting_structure": "a calculated one from the Materials Project"}, "values": {"trapping_energy_eV": 0.0}, "ground_state": {"method": "r²SCAN+rVV10", "program": "our DFT code", "energy_above_hull_meV_per_atom": 0, "magnetic_order": "none"}, "notes_on_the_results": {"notes": ["The supercell has 60 atoms, and its images lie 10.1 Å apart. In that cell, at one mean-value k-point, away from Γ, VASP relaxed five starting distortions with PBEsol, in which none bound the electron, and then the likeliest that hadn't stayed localised with r²SCAN+rVV10. In r²SCAN+rVV10, at that k-point, the undistorted cell's lowest empty orbital is 43% on Sb, 42% on S and 16% on In, counting only what lies within spheres about the atoms, which would miss much of it if it is s-like.", "No self-trapped electron was found. Held on and around one Sb (one with 4 S neighbours), it costs 0.6 eV more than a free one in PBEsol. From the likeliest other starting structure it spread too far to count as localised in both functionals, even when the forces that it exerts on the atoms were artificially increased. So the trapping energy is given as 0. A large polaron, wider than the cell, isn't ruled out.", "The remaining notes are on the crystal's structure and ground state.", "Learned potentials relaxed some other structures of this formula and put them higher, and DFT didn't calculate them, so one may still be lower."]}, "run_times": {"this_property": ["Our DFT code, r²SCAN single point, 2 runs (20 atoms): 11 s (20 k-points) and 27 s (84 k-points) on 4 vCPUs (AMD EPYC).", "Our DFT code, r²SCAN single point with band energies, 2 runs (20 atoms, 20 k-points): 8 s (bands at 24 k-points) and 14 s (bands at 67 k-points) on 16 vCPUs (AMD EPYC).", "Our DFT code, r²SCAN DFPT Γ-point phonons, permittivity and Born charges with their ground state (20 atoms, 36 k-points, further k-points of its own for the field's response): 95 s on 16 vCPUs (AMD EPYC).", "pydefect, finite-size charge corrections, 3 runs: 3 to 5 s each on 4 vCPUs, summing to 11 s."]}}